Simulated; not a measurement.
{"title": "HF breaking the Si–Si back bond of (*Si)₂(*SiH)SiF, with H₂O as the proton's relay, on Si(100)-(2×1), with one H on each dimer atom (doped with P)", "sort": "cleavage of a back bond", "process": "chemical etching, by neutral molecules or atoms in a vacuum, with no ions, light or solvent", "equation": "(*Si)₂(*SiH)SiF + HF(g) + H₂O(g) → (*Si)(*SiH)SiF₂ + *SiH + H₂O(g)", "notation": "A star marks an atom that is bound to the rest of the solid, a dot a dangling bond, and (g) one molecule or atom in the gas.", "surface": "Si(100)-(2×1), with one H on each dimer atom. P took the place of one Si atom below the surface, two bonds from the reacting atom. The cell is neutral. On the reacting Si atom, F took the place of H.", "molecules": ["HF, hydrogen fluoride", "H₂O, water"], "series": [{"series": "A molecule breaks one of a surface atom's bonds (the etchant: HF; the surface: Si(100)-(2×1), with one H on each dimer atom; the site: 1; the bond: to *Si (a back bond); the atom's end groups: F; the atom's bonds to the solid: 3; the dopant: P)", "what_changes": "the proton's relay", "here": "H₂O"}, {"series": "A molecule breaks one of a surface atom's bonds (the etchant: HF; the proton's relay: H₂O; the surface: Si(100)-(2×1), with one H on each dimer atom; the site: 1; the atom's end groups: F; the atom's bonds to the solid: 3; the dopant: P; the kind of bond: one to the solid)", "what_changes": "the bond", "here": "to *Si (a back bond)"}, {"series": "A molecule breaks one of a surface atom's bonds (the etchant: HF; the proton's relay: H₂O; the surface: Si(100)-(2×1), with one H on each dimer atom; the site: 1; the bond: to *Si (a back bond); the atom's end groups: F; the atom's bonds to the solid: 3)", "what_changes": "the dopant", "here": "P"}], "method": {"slab": "The slab was cut from the bulk crystal, with 7 atomic layers and an H-capped back. The lowest 2 layers and their H are held. For this record DFT relaxed all but the 32 held atoms of the slab's 80 (Si₅₅PH₂₃F), in a periodic cell of 10.87 by 10.87 Å at 90° (1.18 nm²) that is 25 Å high. The cell's sides and the held atoms' places were set beforehand, with our DFT code, another plane-wave PAW code.", "dft": "Plane-wave PAW DFT in VASP 6.6.1, with a cutoff of 500 eV, a 2×2 mesh of k-points shifted from Γ by 0.5 and 0.5 of a step, Gaussian smearing of 0.01 eV and a dipole correction. Each gas is one molecule in a box, at the same cutoff. The PAW datasets are VASP's F_GW_new, H_GW, O_GW_new, P_h and Si, whose projectors are applied in real space on slabs. Structures were converged on r²SCAN+rVV10's own forces, to 0.03 eV/Å unless a doubt says otherwise, by our optimiser, in which a learned potential only chooses the next point. Each energy is then a single point from a fresh start, with its total moment held at a whole number. Where a closed shell on a slab had orbitals that polarise easily, or a narrow gap, a start with opposed moments was tried too, and a triplet if that won, if the gap was narrow or, in r²SCAN+rVV10, if one atom had filled and empty levels close together. A molecule with a small gap was tried at other total moments. Other methods began from r²SCAN+rVV10's moments, and on a slab kept an open shell's total. The lowest state is given, and that search can miss a lower one. The values in HSE06-D3(BJ), rev-vdW-DF2 and RPBE are such single points on r²SCAN+rVV10's structures, and not those methods' own minima or saddles. RPBE has no dispersion term, so can put a state that dispersion binds, as it does a large adsorbed molecule, far too high. Short launches in RPBE start each run, seed its spins, and print the charges of r²SCAN+rVV10's orbitals, which they then hold still. Their energies and forces, of which VASP can warn, aren't used. HSE06's exact exchange is on VASP's coarser grid (PRECFOCK = Fast), which by an estimate puts about 1% of such cases off by 0.02 to 0.05 eV, or over 10% of a small value.", "search": "Paths were searched with the potential PET-MAD (PET-MAD-S 1.6, learned from r²SCAN without spin), with D3(BJ) added. From 2 choices of reacting atoms it relaxed 156 poses with the bonds half made, tried to climb from 6 of them to saddles, and drove the bonds from 16 other starts, and found 10 paths, repeats included. 7 of the lowest paths were then tried in DFT. The record gives one that runs downhill from the gas if there is one, and otherwise the lowest, preferring those without side reactions. Each saddle has a negative curvature in DFT, and was followed down on both sides. A lower path, or another reaction altogether, may exist. Any barrier between the gas and the path's start wasn't searched for in DFT. Beside those counts, a second search from 27 new starts, with another learned potential, offered DFT two further paths. The path that is given came from it. The lowest product was also sought by a second search, from new starts.", "zero_point_terms": "They are harmonic, from the vibrations of 15 atoms at and around the reacting bonds, with all the others held. DFT's are from central differences of 0.03 Å, which soften the turning of an X–H, so that a free H₂'s or HF's reads up to about 200i cm⁻¹. "}, "known_errors": ["Where 17 saddles from the same search were set against experiments, mostly for small molecules on silicon and metals, r²SCAN+rVV10's energy from the gas was off by 0.38 eV on average (70% of their mean size), and too low in 16. Against seven measured activation energies of eliminations from silanes, halodisilanes and germanes in the gas, r²SCAN+rVV10 with zero-point terms was off by 0.18 eV on average (8%), and missed our mark on the changes between like reactions (0.28 eV off, or about 100% of their mean size). On those molecules ωB97M-V (7%) and CCSD(T) (5%) met our marks. The highest step of one atom's removal didn't predict the measured activation energies of eight whole etches of Si and SiO₂, and missed our mark. Three of those, all by halogens or their atoms, had a stage for which no path to a stable product was found, and the other five were off by 0.8 eV on average (about 80%). These checks, and any counts of repeated searches, are from calculations in our DFT code, another code. The quickest 26 of 28 steps that were searched afresh in both codes had the same sort of outcome, though in one a search found only a part of the path. Their r²SCAN+rVV10 barriers and other energies differed by a mean 0.018 eV (under 2%), and by at most 0.05 eV but for two reaction energies (0.13 and 0.28 eV), whose searches probably found different products. The other 2 weren't compared.", "In a random 44 steps with a whole barrier, a harder search from another seed moved that by a mean 0.04 eV (3%), and lowered no highest saddle by over 0.05 eV, but in two it found only a barrier 0.3 or 0.5 eV (5 or 48%) higher. Of eight with a partial or stray path, it lowered one by 1.05 eV (75% of those barriers' mean). Of 11 with no barrier, it gave a saddle in one. ", "Energies are electronic ones, extrapolated to no smearing, with no zero-point, thermal or entropy terms and no spin–orbit coupling. They hold for this slab and coverage, and the slab's size wasn't varied for this case.", "One dopant atom in so small a slab is very heavy doping (about 2% of its Si atoms), with no depletion layer. Where its carrier leaves the band for the reacting site, the k-mesh is coarse: in our DFT code a finer one lowered two such barriers on B-doped Si by 0.09 eV (6%). "], "doubts": ["This is the flat monohydride, whereas a wafer that was last cleaned in HF is rougher and richer in H.", "Some of these results are doubtful; see the notes after them."], "reacting_bonds": {"mechanism_searched": "The reacting Si atom gains F, and the Si atom from which it parts gains H. The proton goes by way of H₂O, which takes it and gives up one of its own.", "site_and_mechanism": "by a relay", "bonds_to_form": ["Si49–F81", "O83–H82", "Si41–H84"], "bonds_to_break": ["F81–H82", "O83–H84", "Si49–Si41"]}, "outcome": "One saddle was found on the path.", "values": [{"quantity": "barrier", "definition": "The energy of the saddle less that of the adsorbed complex. The path itself starts 0.08 eV above the latter, and no barrier between those two was calculated.", "eV": {"r²SCAN+rVV10": 1.18, "HSE06-D3(BJ)": 1.45, "rev-vdW-DF2": 1.2, "RPBE": 1.37}, "agreement": "The slab's 3 methods with dispersion span 0.27 eV, or 23% of r²SCAN+rVV10's value.", "zero_point_term_to_add_eV": {"r²SCAN+rVV10": -0.15}}, {"quantity": "saddle's energy from the gas"}, {"quantity": "reverse barrier", "definition": "The energy of the saddle less that of the path's end.", "eV": {"r²SCAN+rVV10": 0.97, "HSE06-D3(BJ)": 0.96, "rev-vdW-DF2": 0.89, "RPBE": 0.96}, "agreement": "The slab's 3 methods with dispersion span 0.08 eV, or 8% of r²SCAN+rVV10's value.", "zero_point_term_to_add_eV": {"r²SCAN+rVV10": -0.02}}, {"quantity": "adsorption energy", "definition": "The energy of the adsorbed complex less that of the reactants apart. It's negative where the gas binds, before it reacts. Only places near the reacting sites were searched.", "eV": {"r²SCAN+rVV10": -0.94, "HSE06-D3(BJ)": -0.83, "rev-vdW-DF2": -0.86, "RPBE": -0.27}, "agreement": "The slab's 3 methods with dispersion agree on the sign, and span 0.11 eV, or 12% of r²SCAN+rVV10's value. RPBE, without dispersion, has the same sign as r²SCAN+rVV10.", "zero_point_term_to_add_eV": {"r²SCAN+rVV10": 0.17}}, {"quantity": "reaction energy", "definition": "The energy of the products apart less that of the reactants apart. It's negative where the step releases energy. The surface after was relaxed from this path's end, and may not be in its lowest form.", "eV": {"r²SCAN+rVV10": -0.31, "HSE06-D3(BJ)": 0.01, "rev-vdW-DF2": -0.19, "RPBE": 0.14}, "agreement": "The slab's 3 methods with dispersion lie on both sides of zero, and span 0.32 eV, or 103% of r²SCAN+rVV10's value. RPBE, without dispersion, has the opposite sign to r²SCAN+rVV10.", "zero_point_term_to_add_eV": {"r²SCAN+rVV10": 0.0}}, {"quantity": "reaction energy to the lowest product found", "definition": "The same equation's energy, to the lowest product of a separate search over sites and conformers, which a learned potential proposed and DFT relaxed. No path to that product was calculated. This case's series take this value. Its route or site: by a relay. In it Si41 is bonded to H84, P37, Si50 and Si34; Si49 is bonded to F81, F80, Si52 and Si48; F81 is bonded to Si49; H84 is bonded to Si41.", "eV": {"r²SCAN+rVV10": -0.88, "HSE06-D3(BJ)": -0.65, "rev-vdW-DF2": -0.74, "RPBE": -0.36}, "agreement": "The slab's 3 methods with dispersion agree on the sign, and span 0.23 eV, or 26% of r²SCAN+rVV10's value. RPBE, without dispersion, has the same sign as r²SCAN+rVV10."}, {"quantity": "reaction energy before anything leaves", "definition": "The energy of the path's end less that of the reactants apart.", "eV": {"r²SCAN+rVV10": -0.73, "HSE06-D3(BJ)": -0.34, "rev-vdW-DF2": -0.56, "RPBE": 0.14}, "agreement": "The slab's 3 methods with dispersion agree on the sign, and span 0.39 eV, or 53% of r²SCAN+rVV10's value. RPBE, without dispersion, has the opposite sign to r²SCAN+rVV10.", "zero_point_term_to_add_eV": {"r²SCAN+rVV10": 0.04}}, {"quantity": "desorption energy of what leaves", "definition": "The energy of the products apart less that of the path's end. It includes the surface's relaxation afterwards, and no barrier to it was searched for. In r²SCAN+rVV10 its surface after the step lies 0.56 eV above the lowest product found, so a better way to the gas may need up to that much less.", "eV": {"r²SCAN+rVV10": 0.41, "HSE06-D3(BJ)": 0.35, "rev-vdW-DF2": 0.37, "RPBE": 0.0}, "agreement": "The slab's 3 methods with dispersion agree on the sign, and span 0.06 eV, or 15% of r²SCAN+rVV10's value.", "zero_point_term_to_add_eV": {"r²SCAN+rVV10": -0.05}}], "notes": ["HSE06-D3(BJ)'s values, and any that build on them, are less sure for the surface before the step and the adsorbed complex, where r²SCAN+rVV10's gap is under 0.3 eV, since exact exchange on so few k-points can open a false gap."], "states": {"about": "All of these are r²SCAN+rVV10's, unless a key names another method. An atom's number is its place in the cell, and a bonded neighbour is any atom within about 1.3 times the sum of the covalent radii, which at a saddle can be a mere contact. Energies count from the surface before the step, with any arriving gas far away. An imaginary wavenumber is from DFT's curvature along a direction that the optimiser's model gave, so its size is roughly a lower limit. Stiff vibrations are the harmonic ones above 1300 cm⁻¹, of the atoms around the reacting bonds alone. An atom's moment is that within its Voronoi cell. A slab's gap and edges are those of the whole thin slab at its k-points, surface states and underside included, so they aren't the material's own. Those points omit Γ, so they can overstate even the slab's gap, and serve only to compare states. Where a molecule has no bound empty level, its LUMO is a state of its box. The dipole is the whole cell's, and is positive where its positive end is on top. Bader's charges are left out where their basins were doubtful, and on a slab with covalent bonds between like atoms, where their signs can mislead. Hirshfeld's are on another scale, and are usually several times smaller. ", "in_order": [{"state": "the surface before the step", "is": "a minimum", "lengths_Å": {"Si49–Si41": 2.35}, "stiff_vibrations_per_cm": [2160, 2168], "bonded_neighbours_Å": {"Si41": "P37 2.30, Si49 2.35, Si50 2.36, Si34 2.37", "Si49": "F80 1.62, Si48 2.34, Si41 2.35, Si52 2.39"}, "hirshfeld_charges_e": {"Si41": 0.03, "Si49": 0.17}, "moments_muB": {"cell": 1.0}, "gap_eV": {"r²SCAN+rVV10": 0.0, "HSE06-D3(BJ)": 0.0}, "dipole_e_Å": -0.06}, {"state": "the first arriving gas", "is": "a molecule of HF", "lengths_Å": {"F81–H82": 0.92}, "stiff_vibrations_per_cm": [4055], "bonded_neighbours_Å": {"F81": "H82 0.92", "H82": "F81 0.92"}, "hirshfeld_charges_e": {"F81": -0.22, "H82": 0.22}, "homo_lumo_gap_eV": {"r²SCAN+rVV10": 9.72, "HSE06-D3(BJ)": 10.73}}, {"state": "the second arriving gas", "is": "a molecule of H₂O", "lengths_Å": {"O83–H84": 0.96}, "stiff_vibrations_per_cm": [1629, 3778, 3882], "bonded_neighbours_Å": {"O83": "H84 0.96, H85 0.96", "H84": "O83 0.96"}, "hirshfeld_charges_e": {"O83": -0.31, "H84": 0.15}, "homo_lumo_gap_eV": {"r²SCAN+rVV10": 7.19, "HSE06-D3(BJ)": 7.95}}, {"state": "the adsorbed complex", "is": "a minimum off the path, the lowest that was found with the gas whole, which may lie at another site", "energy_eV": -0.94, "lengths_Å": {"O83–H82": 1.51, "F81–H82": 0.98, "O83–H84": 0.96, "H85–F80": 1.89, "F81–Si41": 2.93}, "stiff_vibrations_per_cm": [1629, 2154, 2188, 2922, 3692, 3806], "bonded_neighbours_Å": {"Si41": "P37 2.32, Si49 2.35, Si50 2.35, Si34 2.38", "F80": "Si49 1.64", "F81": "H82 0.98", "H82": "F81 0.98", "O83": "H84 0.96, H85 0.97", "H84": "O83 0.96", "H85": "O83 0.97"}, "hirshfeld_charges_e": {"Si41": 0.04, "F80": -0.18, "F81": -0.19, "H82": 0.12, "O83": -0.21, "H84": 0.17, "H85": 0.15}, "moments_muB": {"cell": 1.0}, "gap_eV": {"r²SCAN+rVV10": 0.0, "HSE06-D3(BJ)": 0.0}, "dipole_e_Å": 0.19}, {"state": "the path's start", "is": "a minimum", "energy_eV": -0.86, "lengths_Å": {"Si49–F81": 2.73, "O83–H82": 1.5, "Si41–H84": 4.16, "F81–H82": 0.98, "O83–H84": 0.97, "Si49–Si41": 2.36}}, {"state": "the saddle", "is": "a saddle", "energy_eV": 0.24, "lengths_Å": {"Si49–F81": 1.7, "O83–H82": 1.0, "Si41–H84": 1.94, "F81–H82": 1.67, "O83–H84": 1.25, "Si49–Si41": 2.38}, "angles_deg": {"H82–F81–Si49": 105, "Si41–Si49–F81": 112, "F81–H82–O83": 150, "H84–O83–H82": 97, "O83–H84–Si41": 160, "Si49–Si41–H84": 75}, "imaginary_wavenumber_per_cm": 685, "stiff_vibrations_per_cm": [1625, 2124, 2155, 3262, 3639], "bonded_neighbours_Å": {"Si41": "Si50 2.36, Si34 2.37, Si49 2.38, P37 2.56", "Si49": "F81 1.70, F80 1.71, Si41 2.38, Si52 2.44, Si48 2.46", "F81": "Si49 1.70", "H82": "O83 1.00", "O83": "H85 0.98, H82 1.00, H84 1.25", "H84": "O83 1.25"}, "hirshfeld_charges_e": {"Si41": -0.02, "Si49": 0.19, "F81": -0.19, "H82": 0.15, "O83": -0.12, "H84": 0.06}, "moments_muB": {"cell": 1.0, "H84": 0.29, "Si41": 0.13, "O83": 0.12, "P37": 0.12}, "gap_eV": {"r²SCAN+rVV10": 0.71, "HSE06-D3(BJ)": 1.08}, "dipole_e_Å": 0.03}, {"state": "the path's end", "is": "a minimum", "energy_eV": -0.73, "lengths_Å": {"Si49–F81": 1.63, "O83–H82": 0.96, "Si41–H84": 1.52, "F81–H82": 2.69, "O83–H84": 3.21, "Si49–Si41": 3.2}, "stiff_vibrations_per_cm": [1619, 1996, 2155, 2162, 3734, 3828], "bonded_neighbours_Å": {"Si41": "H84 1.52, Si34 2.34, Si50 2.36, P37 2.73", "Si49": "F80 1.61, F81 1.63, Si52 2.36, Si48 2.40", "F81": "Si49 1.63", "H82": "O83 0.96", "O83": "H82 0.96, H85 0.96", "H84": "Si41 1.52"}, "hirshfeld_charges_e": {"Si41": 0.04, "Si49": 0.29, "F81": -0.18, "H82": 0.15, "O83": -0.26, "H84": -0.09}, "moments_muB": {"cell": 1.0, "Si41": 0.41, "P37": 0.12}, "gap_eV": {"r²SCAN+rVV10": 0.72, "HSE06-D3(BJ)": 1.02}, "dipole_e_Å": -0.06}, {"state": "the surface after the step", "is": "a minimum", "lengths_Å": {"Si49–F81": 1.62, "Si41–H84": 1.51, "Si49–Si41": 3.24}, "stiff_vibrations_per_cm": [2018, 2155, 2165], "bonded_neighbours_Å": {"Si41": "H84 1.51, Si34 2.34, Si50 2.36, P37 2.74", "Si49": "F80 1.60, F81 1.62, Si52 2.36, Si48 2.41", "F81": "Si49 1.62", "H84": "Si41 1.51"}, "hirshfeld_charges_e": {"Si41": 0.04, "Si49": 0.31, "F81": -0.18, "H84": -0.09}, "moments_muB": {"cell": 1.0, "Si41": 0.42, "P37": 0.12}, "gap_eV": {"r²SCAN+rVV10": 0.73, "HSE06-D3(BJ)": 1.04}, "band_edges_from_the_vacuum_eV": {"r²SCAN+rVV10": {"highest_filled": -4.9, "lowest_empty": -4.17}, "HSE06-D3(BJ)": {"highest_filled": -5.07, "lowest_empty": -4.03}}, "dipole_e_Å": -0.27}, {"state": "the leaving gas", "is": "a molecule of H₂O", "lengths_Å": {"O83–H82": 0.96}, "stiff_vibrations_per_cm": [1637, 3783, 3886], "bonded_neighbours_Å": {"H82": "O83 0.96", "O83": "H82 0.96, H85 0.96"}, "hirshfeld_charges_e": {"H82": 0.15, "O83": -0.31}, "homo_lumo_gap_eV": {"r²SCAN+rVV10": 7.2, "HSE06-D3(BJ)": 7.96}}]}, "structures": {"about": "Positions in Å of the reacting groups and the atoms that hold them, with the vacuum along +z. The minima and saddles are r²SCAN+rVV10's. The slab is periodic in its plane, so two bonded atoms may be printed a cell apart.", "the path's start": "Si34 2.70 8.15 12.45; P37 5.44 5.43 12.14; Si41 4.17 6.68 13.60; Si48 1.44 4.00 13.74; Si49 3.31 4.87 14.85; Si50 5.94 7.62 14.83; Si52 4.99 3.18 14.81; F80 3.22 5.29 16.42; F81 1.35 6.70 15.34; H82 1.83 7.23 16.01; O83 2.64 8.09 16.95; H84 2.67 9.03 16.69; H85 3.55 7.78 16.95", "the saddle": "Si34 2.70 8.16 12.45; P37 5.38 5.47 12.23; Si41 4.01 6.84 13.91; Si48 1.54 4.05 13.77; Si49 3.29 4.98 15.22; Si50 5.98 7.68 14.90; Si52 4.90 3.18 14.92; F80 4.32 5.48 16.50; F81 2.01 5.39 16.27; H82 2.32 6.95 16.77; O83 2.84 7.79 16.68; H84 3.20 7.63 15.49; H85 3.69 7.58 17.12", "the path's end": "Si34 2.71 8.21 12.41; P37 5.35 5.48 12.23; Si41 3.83 6.91 13.99; Si48 1.48 4.01 13.85; Si49 3.14 4.21 15.57; Si50 5.86 7.65 14.93; Si52 5.10 3.07 14.92; F80 3.37 5.44 16.58; F81 2.56 3.16 16.67; H82 0.39 4.71 17.02; O83 0.40 5.47 16.43; H84 2.80 7.13 15.08; H85 1.07 6.06 16.81"}, "notes_on_the_results": {"doubts": ["In the surface before the step, the path's start and the adsorbed complex the slab has no gap over its k-points, as where a carrier spreads through it, so its total moment is only the one that was imposed. "]}, "run_times": ["r²SCAN+rVV10 relaxation in VASP, with the learned potential PET-MAD choosing the steps (80 atoms): 968 s on 16 vCPUs (AMD EPYC).", "r²SCAN+rVV10 single point in VASP, after a rough start in RPBE, 15 runs (80 to 85 atoms): 317 to 679 s each on 32 vCPUs (AMD EPYC, Intel Xeon).", "search for the step's paths with the learned potential PET-MAD and D3(BJ) (85 atoms): 2,531 s on 16 vCPUs (AMD EPYC).", "starts for a second search with the learned potential PET-MAD and D3(BJ) (85 atoms): 191 s on 8 vCPUs (AMD EPYC).", "searches for saddles and their ends with a learned potential, and not DFT (85 atoms): 72 s on one shared H100.", "single points on a second search's paths with the learned potential PET-MAD and D3(BJ) (85 atoms): 64 s on 4 vCPUs (AMD EPYC).", "r²SCAN+rVV10 relaxation in VASP, with the learned potential PET-MAD choosing the steps, 11 runs (80 to 85 atoms): 396 to 2,847 s each on 32 vCPUs (AMD EPYC, Intel Xeon).", "r²SCAN+rVV10 relaxation of a molecule in VASP, with the learned potential PET-MAD choosing the steps, 3 runs (2 to 3 atoms): 79 to 112 s each on 8 vCPUs (AMD EPYC).", "r²SCAN+rVV10 single point of a molecule in VASP, after a rough start in RPBE, 3 runs (2 to 3 atoms): 86 to 94 s each on 8 vCPUs (AMD EPYC).", "r²SCAN+rVV10 search for saddles and their ends in VASP, with the learned potential PET-MAD choosing the steps (85 atoms): 12,693 s on 32 vCPUs (AMD EPYC).", "search for the lowest product with the learned potential PET-MAD and D3(BJ), 2 runs (82 to 85 atoms): 195 to 251 s each on 16 vCPUs (AMD EPYC).", "first guesses at the step's saddles with the learned potential PET-MAD and D3(BJ) (82 atoms): 236 s on 16 vCPUs (AMD EPYC).", "relaxations with a learned potential, and not DFT (82 atoms): 28 s on one shared H100.", "checks of the proposed structures with the learned potential PET-MAD and D3(BJ) (82 atoms): 14 s on 8 vCPUs (Intel Xeon).", "rev-vdW-DF2 single point in VASP, after a rough start in RPBE, 3 runs (80 to 82 atoms): 397 to 417 s each on 16 vCPUs (AMD EPYC).", "RPBE single point in VASP, after a rough start in RPBE, 3 runs (80 to 82 atoms): 263 to 388 s each on 16 vCPUs (AMD EPYC, Intel Xeon).", "HSE06-D3(BJ) single point in VASP, after a rough start in RPBE, 6 runs (80 to 85 atoms): 966 to 1,281 s each on 32 vCPUs (AMD EPYC, Intel Xeon).", "rev-vdW-DF2 single point of a molecule in VASP, after a rough start in RPBE, 3 runs (2 to 3 atoms): 34 to 39 s each on 8 vCPUs (AMD EPYC, Intel Xeon).", "RPBE single point of a molecule in VASP, after a rough start in RPBE, 3 runs (2 to 3 atoms): 19 to 25 s each on 8 vCPUs (AMD EPYC, Intel Xeon).", "HSE06-D3(BJ) single point of a molecule in VASP, after a rough start in RPBE, 3 runs (2 to 3 atoms): 25 to 33 s each on 8 vCPUs (AMD EPYC, Intel Xeon).", "rev-vdW-DF2 single point in VASP, after a rough start in RPBE, 3 runs (85 atoms): 215 to 330 s each on 32 vCPUs (AMD EPYC, Intel Xeon).", "RPBE single point in VASP, after a rough start in RPBE, 3 runs (85 atoms): 201 to 320 s each on 32 vCPUs (AMD EPYC, Intel Xeon).", "r²SCAN+rVV10 force constants by finite differences in VASP, 5 runs (80 to 85 atoms): 6,340 to 13,159 s each on 32 vCPUs (AMD EPYC, Intel Xeon).", "r²SCAN+rVV10 force constants by finite differences in VASP, 3 runs (2 to 3 atoms): 263 to 425 s each on 8 vCPUs (AMD EPYC, Intel Xeon)."]}